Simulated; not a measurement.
{"formula": "TlPb2MnCl8", "space_group": "P2/m", "property": "band gap", "method": {"name": "HSE06, without phonons or spin–orbit coupling, but for the values that name the coupling", "program": "dft", "known_error": "In our tests on 44 magnetic insulators of 3d metals, HSE06 missed the measured gap, mostly an edge of absorption, by 0.7 eV on average, and was usually too wide."}, "notes": ["Whether the gap is direct is judged in the zone of the magnetic cell, which is twice as large as the crystal's primitive cell and folds its bands.", "HSE06 can hold up moments and open a false gap in a compound that is really a metal, as many with one d electron or a mixed valence are.", "That is with the moments along c, and is only an estimate, since a magnet's band edges may be other states in the two methods.", "The remaining notes are on the crystal's structure and ground state.", "r²SCAN+U+rVV10 can choose the wrong magnetic order, or give one to a crystal that really has none."], "structure": {"cell": {"a": 6.262, "b": 8.3, "c": 6.582, "beta": 90.28}, "sites": [["Tl", "1a", 0, 0, 0], ["Pb", "2l", 0.5, 0.2609, 0.5], ["Mn", "1b", 0, 0.5, 0], ["Cl", "2m", 0.2477, 0, 0.6481], ["Cl", "2n", 0.2236, 0.5, 0.6781], ["Cl", "4o", 0.2338, 0.2746, 0.1408]], "relaxed_in": "r²SCAN+U+rVV10 (U = 1.7 eV on Mn)", "starting_structure": "a calculated one from the Alexandria database"}, "values": {"band_gap_eV": 0.58, "gap_type": "indirect", "least_direct_gap_eV": 0.89, "band_gap_with_spin_orbit_eV": 0.57, "sizes_of_the_largest_moments_within_atomic_spheres_μB": {"Mn": 4.49, "Tl": 0.28}}, "ground_state": {"method": "r²SCAN+U+rVV10", "program": "dft", "energy_above_hull_meV_per_atom": 102, "band_gap_eV": 0.08, "band_gap_with_spin_orbit_eV": 0.07, "magnetic_order": "antiferromagnetic"}, "notes_on_the_results": {"notes": ["The gap with spin–orbit coupling is HSE06's, less the 0.01 eV that the coupling takes from the gap in r²SCAN+U+rVV10 on this structure.", "The coupling changes the ground state's gap by at most a third, and on average narrows its direct gaps by under a third of the least one, so the bands are taken not to be inverted by it."]}, "run_times": {"this_property": ["HSE06 single point with band energies, 3 runs (24 atoms, 12 k-points, spin-polarised): from 27 s (bands at 8 k-points) to 32 s (bands at 5 k-points) on 32 vCPUs (Intel Xeon), summing to 89 s.", "PBEsol+U single point, 2 runs (24 atoms, 4 k-points, spin-polarised): 14 s each on 4 vCPUs (Intel Xeon).", "PBEsol+U search for the lowest filling of the orbitals (24 atoms, 4 k-points, spin-polarised, light settings): 20 s on 4 vCPUs (Intel Xeon).", "Together these used 51 vCPU-minutes."]}}